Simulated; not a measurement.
{"formula": "Ru2Sb3Te", "space_group": "Pm", "property": "electric field gradients and quadrupole couplings", "method": {"name": "r²SCAN", "program": "dft", "known_error": "In our tests on 74 crystals, none a known magnet or with a U, 83 quadrupole couplings lay typically 10% from the measured ones, but small ones can be far off, and in four salts with nearly degenerate d orbitals Fe's Mössbauer splittings were mostly 1.6 to 3 times too large."}, "notes": ["The gradients are for atoms at rest. Vzz is the tensor's principal value of largest size. A coupling is the size of eQVzz/h, for the isotope's tabulated quadrupole moment Q (Stone, IAEA, INDC(NDS)-0833, 2021). A site's number counts its element's sites in the structure's order.", "Spin–orbit coupling is left out, which can move the gradients at and beside Sb and Te. In our tests it moved some heavy elements' by next to nothing, and Bi's in Bi₂Se₃ by over half.", "The gradients are those of the magnetic state, whose order, uneven filling of the orbitals or slight distortion can give a site a gradient or an asymmetry that the structure's symmetry forbids. Where it makes a site's atoms differ, the largest is given. An NQR line leaves out the hyperfine field of that order, which would split it.", "The remaining notes are on the crystal's structure and ground state.", "The magnetic orders were compared without spin–orbit coupling, which is strong on Ru, and can change which is lowest.", "r²SCAN can give a metal moments that are too large, or that the real one lacks, and can choose the wrong order."], "caution": "Some of these results are doubtful; see the notes after them.", "values": {"sites": {"Ru1": {"Vzz_1e21_V_per_m2": -12.6, "asymmetry": 0.86, "isotope": "101Ru", "quadrupole_coupling_size_MHz": 140, "highest_NQR_line_MHz": 37.9}, "Ru2": {"Vzz_1e21_V_per_m2": 10.1, "asymmetry": 0.23, "isotope": "101Ru", "quadrupole_coupling_size_MHz": 112, "highest_NQR_line_MHz": 33.2}, "Sb1": {"Vzz_1e21_V_per_m2": -22.6, "asymmetry": 0.52, "Vzz_axis": "at 12° to its shortest bond (to Ru)", "isotope": "121Sb", "quadrupole_coupling_size_MHz": 297, "highest_NQR_line_MHz": 85.0}, "Sb2": {"Vzz_1e21_V_per_m2": -22.9, "asymmetry": 0.58, "Vzz_axis": "at 15° to its shortest bond (to Ru)", "isotope": "121Sb", "quadrupole_coupling_size_MHz": 301, "highest_NQR_line_MHz": 85.2}, "Sb3": {"Vzz_1e21_V_per_m2": -33.0, "asymmetry": 0.49, "Vzz_axis": "at 15° to its shortest bond (to Ru)", "isotope": "121Sb", "quadrupole_coupling_size_MHz": 434, "highest_NQR_line_MHz": 125}, "Te": {"Vzz_1e21_V_per_m2": -16.0, "asymmetry": 0.82}}}, "structure": {"cell": {"a": 5.854, "b": 3.392, "c": 6.666, "beta": 90.49}, "sites": [["Ru", "1a", 0, 0, 0], ["Ru", "1b", 0.4957, 0.5, 0.4971], ["Sb", "1a", 0.1851, 0, 0.6374], ["Sb", "1a", 0.8096, 0, 0.359], ["Sb", "1b", 0.6944, 0.5, 0.8491], ["Te", "1b", 0.3113, 0.5, 0.134]], "relaxed_in": "r²SCAN", "starting_structure": "a calculated one from the Open Quantum Materials Database"}, "ground_state": {"method": "r²SCAN", "program": "dft", "energy_above_hull_meV_per_atom": 58, "magnetic_order": "antiferromagnetic", "kind_of_order_is_decided_in_this_method": false}, "notes_on_the_results": {"notes": ["By Löwdin's projections, Sb1's p orbital along the axis of Vzz holds 1.22 electrons, and the two across it 1.02 each on average; Sb2's p orbital along the axis of Vzz holds 1.22 electrons, and the two across it 1.02 each on average; Sb3's p orbital along the axis of Vzz holds 1.22 electrons, and the two across it 0.98 each on average. These counts move charge from anions to cations, so they compare only between sites with like neighbours, and to about 0.03 electron. In our tests such counts followed large changes of a gradient, but not always those of about 10%.", "At Ru1, Ru2 and Te, a coarser mesh of k-points may change the gradient by up to a quarter, or by 0.04 × 10²¹ V/m² where it is small.", "Where the asymmetry is near 1, Vzz's sign and axis say little.", "The remaining notes are on the crystal's structure and ground state.", "The magnetic order is undecided, since the lowest states are too close to rank with confidence."]}, "run_times": {"this_property": ["r²SCAN single point with electric field gradients, 2 runs (12 atoms, spin-polarised): 57 s (330 k-points) and 95 s (728 k-points) on 16 vCPUs (AMD EPYC).", "r²SCAN single point (12 atoms, 360 k-points, spin-polarised): 87 s on 16 vCPUs (AMD EPYC).", "Together these used 64 vCPU-minutes."]}}